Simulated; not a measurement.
{"formula": "IrCu5", "space_group": "C2/m", "property": "magnetic ground state among collinear orders", "method": {"name": "r²SCAN", "program": "dft", "known_error": "On metals with no moment on V to Ni or in an f shell in our tests, it told rightly whether a magnet has a net moment or is an antiferromagnet in 4 of 7, gave moments to 7 of 18 that have no magnetic order, and made weak magnets' moments several times too large. Its competing phases and elements may have used any of our builds. Put on one zero, their energies agreed within 0.13 meV per atom in nine of ten, but about one magnetic run in fifty ended in another state."}, "notes": ["The moments are spins alone, and a site's is that within a sphere whose radius is about 0.4 of its atom's shortest bond.", "The values with spin–orbit coupling rest on a further run, with no atom moved and the spins started along c. All the others leave it out.", "The polarisation is averaged over about 0.1 eV.", "The magnetic orders were compared without spin–orbit coupling, which is strong on Ir, and can change which is lowest."], "caution": "Some of these results are doubtful; see the notes after them.", "structure": {"cell": {"a": 11.057, "b": 2.59, "c": 5.194, "beta": 103.55}, "sites": [["Ir", "2a", 0, 0, 0], ["Cu", "2c", 0, 0, 0.5], ["Cu", "4i", 0.3309, 0, 0.6616], ["Cu", "4i", 0.3309, 0, 0.171]], "relaxed_in": "r²SCAN", "starting_structure": "a calculated one from the Alexandria database"}, "values": {"magnetic_order": "ferromagnetic", "kind_of_order_is_decided_in_this_method": false, "net_moment_μB_per_formula_unit": 0.4, "magnetisation_T": 0.065, "site_moments_μB": {"Ir": 0.35}, "spin_polarisation_at_fermi_level_percent": 17, "with_spin_orbit": {"sizes_of_spin_moments_μB": {"Ir": 0.21}, "net_spin_moment_μB_per_formula_unit": 0.25}, "without_it_on_the_same_k_points": {"sizes_of_spin_moments_μB": {"Ir": 0.36}, "net_spin_moment_μB_per_formula_unit": 0.43}, "list_of_orders": [{"order": "spins opposed in none of the Ir–Ir pairs at 5.18 Å and all at 5.68 Å", "energy_meV_per_magnetic_atom": -1.0}, {"order": "spins opposed in half of the Ir–Ir pairs at 5.18 Å and none at 5.68 Å", "energy_meV_per_magnetic_atom": -0.8}, {"order": "parallel spins", "energy_meV_per_magnetic_atom": 0}, {"order": "spins opposed in half of the Ir–Ir pairs at 5.18 Å and all at 5.68 Å", "energy_meV_per_magnetic_atom": 4.3}]}, "ground_state": {"method": "r²SCAN", "program": "dft", "energy_above_hull_meV_per_atom": 51}, "notes_on_the_results": {"notes": ["By their coarse meshes of k-points, the list's energies can be several meV off.", "The magnetic order is undecided, since the lowest states are too close to rank with confidence. One of them has opposed spins and no net moment, and the values are for another. DFT often gives a metal weak moments that the real one lacks, so this one's may not be real.", "No state is clearly lower than this one, of those found from eight collinear starts. The list's distances and energies, per Ir, are from rougher runs with fewer k-points, on the structure relaxed from parallel spins. With the two compared states relaxed and with the full k-points, the best other state lies 0.2 meV per Ir lower. That is so slight that parallel spins are shown by convention. The list leaves out the state without moments, which lies at +5.8."]}}